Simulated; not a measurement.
{"material": "Pd(111) on Ti₂N(101) (anti-rutile structure)", "family": "metal films on ceramics with which they would react", "design": {"metal": "Pd(111)", "substrate": "Ti2N(101)"}, "interface": "Pd(111) on Ti₂N(101) (anti-rutile structure)", "metal_structure": "fcc", "model": "A clean film on a clean face, at 0 K. It is strained to a common cell with at least six of its atoms to a layer, and never to a smaller one or a multiple of that, even where the two lattices match, so it usually meets the face at many different sites. The work of adhesion is the work to part them, or twice the metal's surface energy if that is less. The contact angle follows from it by the Young–Dupré equation.", "method": "r²SCAN+rVV10 with PAW at 450 eV, in the DFT code. The learned potential PET-MAD searched for the face's reconstruction and the film's placing, and DFT relaxed the lowest that it found, with the ceramic's lower half held and the film's outer layers rigid. There is no dipole correction. Each material's crystal and surface energy, and an insulator's band edges, were calculated once beforehand, and aren't among this design's timed runs.", "check_against_measurements": {"summary": "This method failed its check. On 45 pairs that would react, changes in the work of adhesion were 1.3 J/m² from those of liquid drops, mostly read at second hand, where 0.45 was allowed and predicting none gives 0.94. Under half of the large changes had the right sign. The drops' works were divided by 0.78, for temperature. A real drop lies on the products of its reaction, while this film lies on the unreacted crystal. The angle was not scored, and the height and any barrier are unchecked.", "properties": {}}, "work_of_adhesion_J_per_m2": 3.78, "work_to_part_J_per_m2": 4.12, "work_to_part_before_sides_relax_J_per_m2": 4.79, "work_to_part_by_PET_MAD_J_per_m2": 3.57, "given_back_as_sides_relax_J_per_m2": {"film": 0.33, "ceramic": 0.34}, "contact_angle_degrees": 0, "metal_surface_energy_J_per_m2": 1.89, "ceramic_surface_energy_mean_of_both_faces_J_per_m2": 2.99, "first_layer_above_highest_ceramic_atom_angstrom": 1.88, "first_layer_to_nearest_ceramic_atom": {"Pd–Ti": {"least_angstrom": 2.33, "mean_angstrom": 2.49, "film_atoms": 13, "film_atoms_near_the_least": 12, "near_means_within_angstrom": 0.35}, "Pd–N": {"least_angstrom": 2.22, "mean_angstrom": 3.08, "film_atoms": 13, "film_atoms_near_the_least": 1, "near_means_within_angstrom": 0.35}}, "in_the_top_angstrom_of_a_cell_of_the_bare_face": "2 Ti and 2 N", "area_angstrom2": 85.3, "film_principal_strains": [0.0532, -0.0495], "angle_as_laid_between_film_shortest_in_plane_bond_and_face_shortest_repeat_degrees": 9.5, "k_mesh": [4, 2, 1], "crystals": ["Ti₂N is indexed in P42/mnm, with a = 4.925 Å, c = 3.019 Å, as DFT relaxed it. It started from the Crystallography Open Database's entry 1100031, which PET-MAD relaxed first."], "structure_relaxed_by_PET_MAD": {"cell_angstrom": [[-5.776, 4.925, 0.0], [-5.776, -9.85, 0.0], [0.0, 0.0, 28.807]], "elements": ["Ti", "Ti", "Ti", "Ti", "Ti", "Ti", "N", "N", "N", "N", "N", "N", "Ti", "Ti", "Ti", "Ti", "Ti", "Ti", "Ti", "Ti", "Ti", "Ti", "Ti", "Ti", "N", "N", "N", "N", "N", "N", "Ti", "Ti", "Ti", "Ti", "Ti", "Ti", "Ti", "Ti", "Ti", "Ti", "Ti", "Ti", "N", "N", "N", "N", "N", "N", "Ti", "Ti", "Ti", "Ti", "Ti", "Ti", "Ti", "Ti", "Ti", "Ti", "Ti", "Ti", "N", "N", "N", "N", "N", "N", "Ti", "Ti", "Ti", "Ti", "Ti", "Ti", "Pd", "Pd", "Pd", "Pd", "Pd", "Pd", "Pd", "Pd", "Pd", "Pd", "Pd", "Pd", "Pd", "Pd", "Pd", "Pd", "Pd", "Pd", "Pd", "Pd", "Pd", "Pd", "Pd", "Pd", "Pd", "Pd", "Pd", "Pd", "Pd", "Pd", "Pd", "Pd", "Pd", "Pd", "Pd", "Pd", "Pd", "Pd", "Pd", "Pd", "Pd", "Pd", "Pd", "Pd", "Pd", "Pd", "Pd", "Pd", "Pd", "Pd", "Pd", "Pd"], "positions_angstrom": [[-4.244, -6.443, 5.503], [-4.244, 3.407, 5.503], [-4.244, -1.518, 5.503], [-7.138, -0.95, 5.5], [-7.138, -5.875, 5.5], [-1.361, -0.95, 5.5], [-5.99, -2.518, 5.941], [-5.99, -7.443, 5.941], [-5.99, 2.407, 5.941], [-8.88, -4.868, 5.941], [-3.103, 0.056, 5.941], [-3.103, -4.868, 5.941], [-7.734, -3.369, 6.743], [-1.957, 1.556, 6.743], [-7.734, 1.556, 6.743], [-10.623, -4.019, 6.745], [-4.846, 0.906, 6.745], [-4.846, -4.019, 6.745], [-5.91, -1.486, 7.863], [-5.91, -6.412, 7.863], [-5.91, 3.438, 7.863], [-8.798, -0.977, 7.863], [-8.798, -5.902, 7.863], [-3.022, -0.977, 7.863], [-7.61, -2.47, 8.602], [-7.61, -7.395, 8.602], [-1.834, -2.47, 8.602], [-10.498, -4.918, 8.602], [-4.722, 0.007, 8.602], [-4.722, -4.918, 8.602], [-9.263, -3.463, 9.362], [-3.486, 1.462, 9.362], [-3.486, -3.463, 9.362], [-6.374, -3.924, 9.362], [-6.374, -8.849, 9.362], [-6.374, 1.001, 9.362], [-7.528, -1.469, 10.419], [-7.537, -6.399, 10.423], [-1.752, -1.472, 10.421], [-4.652, -5.918, 10.41], [-4.641, 3.934, 10.428], [-4.645, -0.986, 10.419], [-9.192, -2.448, 11.17], [-3.414, 2.494, 11.218], [-3.413, -2.439, 11.182], [-6.304, -4.951, 11.189], [-0.526, -0.025, 11.199], [-6.298, -0.023, 11.202], [-5.059, -8.401, 11.913], [-5.07, 1.468, 11.927], [-5.062, -3.465, 11.906], [-7.944, -3.924, 11.901], [-2.176, 1.007, 11.922], [-7.954, 1.001, 11.898], [-9.138, -1.474, 12.987], [-9.112, -6.411, 13.114], [-3.312, -1.488, 13.028], [-6.219, -0.968, 13.088], [-6.212, -5.886, 13.064], [-6.214, 3.962, 13.07], [-5.024, -7.414, 13.674], [-5.042, 2.418, 13.717], [-5.002, -2.458, 13.694], [-7.906, -4.854, 13.683], [-2.135, 0.043, 13.712], [-7.944, 0.028, 13.706], [-6.612, -3.463, 14.478], [-6.673, -8.311, 14.467], [-6.708, 1.505, 14.488], [-9.479, -3.845, 14.505], [-3.841, 0.884, 14.484], [-3.8, -3.93, 14.426], [-8.556, 1.326, 16.592], [-11.633, 5.116, 16.394], [-9.038, 4.01, 16.398], [-10.924, -0.105, 16.253], [-8.045, -1.427, 15.511], [-11.257, 2.515, 16.547], [-10.356, -2.676, 16.587], [-13.585, 1.078, 16.661], [-12.609, -4.286, 16.654], [-10.014, -5.406, 16.375], [-13.108, -1.612, 16.234], [-12.179, -6.932, 16.524], [-15.241, -3.099, 16.658], [-9.7, 2.49, 18.818], [-7.019, 1.343, 18.819], [-10.166, 5.134, 18.79], [-11.909, 0.991, 18.81], [-9.295, -0.182, 18.708], [-12.423, 3.642, 18.732], [-11.547, -1.631, 18.761], [-8.833, -2.773, 18.871], [-13.703, -3.169, 18.863], [-11.022, -4.304, 18.826], [-14.17, -0.543, 18.746], [-13.294, -5.842, 18.822], [-10.624, -6.949, 18.836], [-10.804, 3.654, 21.061], [-8.138, 2.518, 21.061], [-5.472, 1.382, 21.061], [-13.026, 2.139, 21.061], [-10.36, 1.003, 21.061], [-7.694, -0.134, 21.061], [-12.582, -0.513, 21.061], [-9.916, -1.649, 21.061], [-14.803, -2.028, 21.061], [-12.137, -3.165, 21.061], [-9.471, -4.301, 21.061], [-14.359, -4.68, 21.061], [-11.693, -5.816, 21.061], [-8.731, 1.129, 23.308], [-11.841, 4.917, 23.308], [-9.175, 3.781, 23.308], [-10.952, -0.386, 23.308], [-8.286, -1.523, 23.308], [-11.397, 2.265, 23.308], [-10.508, -3.038, 23.308], [-13.618, 0.75, 23.308], [-12.73, -4.554, 23.308], [-10.064, -5.69, 23.308], [-13.174, -1.902, 23.308], [-12.285, -7.206, 23.308], [-15.396, -3.417, 23.308]]}, "structure_relaxed_by_DFT": {"cell_angstrom": [[-5.776, 4.925, 0.0], [-5.776, -9.85, 0.0], [0.0, 0.0, 28.807]], "elements": ["Ti", "Ti", "Ti", "Ti", "Ti", "Ti", "N", "N", "N", "N", "N", "N", "Ti", "Ti", "Ti", "Ti", "Ti", "Ti", "Ti", "Ti", "Ti", "Ti", "Ti", "Ti", "N", "N", "N", "N", "N", "N", "Ti", "Ti", "Ti", "Ti", "Ti", "Ti", "Ti", "Ti", "Ti", "Ti", "Ti", "Ti", "N", "N", "N", "N", "N", "N", "Ti", "Ti", "Ti", "Ti", "Ti", "Ti", "Ti", "Ti", "Ti", "Ti", "Ti", "Ti", "N", "N", "N", "N", "N", "N", "Ti", "Ti", "Ti", "Ti", "Ti", "Ti", "Pd", "Pd", "Pd", "Pd", "Pd", "Pd", "Pd", "Pd", "Pd", "Pd", "Pd", "Pd", "Pd", "Pd", "Pd", "Pd", "Pd", "Pd", "Pd", "Pd", "Pd", "Pd", "Pd", "Pd", "Pd", "Pd", "Pd", "Pd", "Pd", "Pd", "Pd", "Pd", "Pd", "Pd", "Pd", "Pd", "Pd", "Pd", "Pd", "Pd", "Pd", "Pd", "Pd", "Pd", "Pd", "Pd", "Pd", "Pd", "Pd", "Pd", "Pd", "Pd"], "positions_angstrom": [[-4.244, -6.443, 5.503], [-4.244, 3.407, 5.503], [-4.244, -1.518, 5.503], [-7.138, -0.95, 5.5], [-7.138, -5.875, 5.5], [-1.361, -0.95, 5.5], [-5.99, -2.518, 5.941], [-5.99, -7.443, 5.941], [-5.99, 2.407, 5.941], [-8.88, -4.868, 5.941], [-3.103, 0.056, 5.941], [-3.103, -4.868, 5.941], [-7.734, -3.369, 6.743], [-1.957, 1.556, 6.743], [-7.734, 1.556, 6.743], [-10.623, -4.019, 6.745], [-4.846, 0.906, 6.745], [-4.846, -4.019, 6.745], [-5.91, -1.486, 7.863], [-5.91, -6.412, 7.863], [-5.91, 3.438, 7.863], [-8.798, -0.977, 7.863], [-8.798, -5.902, 7.863], [-3.022, -0.977, 7.863], [-7.61, -2.47, 8.602], [-7.61, -7.395, 8.602], [-1.834, -2.47, 8.602], [-10.498, -4.918, 8.602], [-4.722, 0.007, 8.602], [-4.722, -4.918, 8.602], [-9.263, -3.463, 9.362], [-3.486, 1.462, 9.362], [-3.486, -3.463, 9.362], [-6.374, -3.924, 9.362], [-6.374, -8.849, 9.362], [-6.374, 1.001, 9.362], [-7.536, -1.47, 10.418], [-7.542, -6.402, 10.419], [-1.759, -1.475, 10.419], [-4.657, -5.921, 10.403], [-4.649, 3.933, 10.42], [-4.653, -0.992, 10.419], [-9.202, -2.453, 11.165], [-3.423, 2.495, 11.211], [-3.421, -2.443, 11.184], [-6.309, -4.962, 11.186], [-0.536, -0.028, 11.194], [-6.305, -0.033, 11.203], [-5.072, -8.405, 11.897], [-5.081, 1.462, 11.896], [-5.072, -3.478, 11.891], [-7.956, -3.93, 11.88], [-2.19, 1.009, 11.9], [-7.961, 0.998, 11.888], [-9.151, -1.479, 12.972], [-9.135, -6.41, 13.093], [-3.338, -1.486, 13.022], [-6.232, -0.975, 13.077], [-6.228, -5.891, 13.059], [-6.241, 3.967, 13.059], [-5.014, -7.411, 13.673], [-5.052, 2.423, 13.694], [-5.009, -2.472, 13.69], [-7.907, -4.868, 13.676], [-2.149, 0.045, 13.701], [-7.946, 0.03, 13.712], [-6.599, -3.498, 14.468], [-6.671, -8.32, 14.444], [-6.686, 1.52, 14.47], [-9.472, -3.856, 14.468], [-3.842, 0.904, 14.462], [-3.783, -3.92, 14.428], [-8.526, 1.353, 16.545], [-11.602, 5.174, 16.361], [-9.003, 4.035, 16.305], [-10.899, -0.056, 16.258], [-7.981, -1.368, 15.434], [-11.236, 2.572, 16.475], [-10.331, -2.619, 16.495], [-13.59, 1.155, 16.616], [-12.586, -4.229, 16.615], [-10.006, -5.36, 16.332], [-13.08, -1.525, 16.086], [-12.158, -6.885, 16.464], [-15.191, -3.042, 16.568], [-9.7, 2.534, 18.731], [-7.006, 1.378, 18.743], [-10.148, 5.175, 18.703], [-11.905, 1.027, 18.726], [-9.289, -0.134, 18.647], [-12.424, 3.674, 18.63], [-11.546, -1.605, 18.658], [-8.844, -2.724, 18.788], [-13.696, -3.136, 18.781], [-11.003, -4.273, 18.75], [-14.155, -0.509, 18.657], [-13.282, -5.81, 18.736], [-10.609, -6.921, 18.74], [-10.802, 3.675, 20.964], [-8.136, 2.538, 20.964], [-5.47, 1.402, 20.964], [-13.024, 2.16, 20.964], [-10.358, 1.023, 20.964], [-7.692, -0.114, 20.964], [-12.58, -0.492, 20.964], [-9.914, -1.629, 20.964], [-14.801, -2.008, 20.964], [-12.135, -3.144, 20.964], [-9.469, -4.281, 20.964], [-14.357, -4.66, 20.964], [-11.691, -5.796, 20.964], [-8.729, 1.149, 23.211], [-11.839, 4.938, 23.211], [-9.173, 3.801, 23.211], [-10.95, -0.366, 23.211], [-8.284, -1.503, 23.211], [-11.395, 2.286, 23.211], [-10.506, -3.018, 23.211], [-13.616, 0.77, 23.211], [-12.728, -4.533, 23.211], [-10.062, -5.67, 23.211], [-13.172, -1.881, 23.211], [-12.284, -7.185, 23.211], [-15.394, -3.397, 23.211]]}, "work_of_adhesion_is_capped": "The calculated work to part is larger than the metal's own work of cohesion, so the work of adhesion is the latter. The work to part is the interface's, and a margin of under about 0.1 J/m² doesn't settle which would break first.", "notes_on_the_results": {"warnings": ["The ceramic's top, from which the height is taken, is at its highest Ti, and 0.21 Å above the bare face's. Of the atoms in its outer 1 Å, 6 of 6 Ti have risen by 0.17 to 0.22 Å and 6 of 6 N have sunk by 0.12 to 0.16 Å.", "By PET-MAD's energies of known phases, these two would react, by 0.35 eV an atom. This is their contact before any new phase has grown."]}, "run_times": ["search of a film's placings with PET-MAD (124 atoms): 103 s on 16 vCPUs (AMD EPYC).", "r²SCAN+rVV10 relaxation of a slab, 5 runs (52 to 124 atoms): 53 to 886 s each on 16 vCPUs (AMD EPYC, Intel Xeon)."]}